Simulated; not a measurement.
{"formula": "GdCl3", "space_group": "P6_3/m", "property": "orbital make-up of the electronic states", "method": {"name": "r²SCAN, with Löwdin's projections of the states", "program": "our DFT code", "known_error": "In our tests on 61 crystals, our DFT code and VASP agreed within 0.05 eV on a centre and 1 point on a share nine times in ten, but another choice of orbitals often changes a share by 10 to 60% of itself, and typically moves a centre by 0.1 eV, or by 0.3 for an early metal's d and 0.7 for a metal's p."}, "notes": ["Our DFT code projects the states on free atoms' orbitals, made orthogonal by Löwdin's method, and our own script averages over energy, so counts and shares are approximate.", "A shell's centre is the mean energy of the middle 80% of its filled states, over all its element's atoms, and its marks are the means around their 10% and 90% points. Its count includes its share of the bonds, so a formally empty shell has one too.", "r²SCAN puts Gd's filled 4f states about 3 eV too high, and its empty ones too low.", "Energies are from the valence-band top, and states are counted down to −12 eV, or −17 for Gd 5d and Cl 3p. A shell may have gaps between its marks, so its centre is a mean and needn't be a level. Weight in a distant band can pull a mark far out, and the centre too.", "The shares of the highest filled and the lowest empty state are means over any states that are degenerate with them. Those within 0.3 eV can differ, since a flatter band nearby can outweigh that state.", "The rest of the states lies in shells that aren't named, such as most elements' outer s, or in no orbital, as between the atoms. Most metals' empty p shells aren't projected on, so their neighbours' counts and shares take in part of that weight.", "The d shell of Gd is wide enough to take in part of the neighbours' states, so its weight in the filled states can be too high.", "These states are calculated without spin–orbit coupling, which would split Gd 4f.", "The remaining notes are on the crystal's structure and ground state.", "The gap of a halide in r²SCAN is typically 25 to 35% too narrow, by our tests.", "r²SCAN can choose the wrong magnetic order, or give one to a crystal that really has none."], "caution": "The crystal's structure or ground state is in some doubt; see the notes after the results.", "structure": {"cell": {"a": 7.447, "c": 4.09}, "sites": [["Gd", "2c", "1/3", "2/3", 0.25], ["Cl", "6h", 0.392, 0.0893, 0.25]], "relaxed_in": "r²SCAN", "starting_structure": "a measured one from the Crystallography Open Database"}, "values": {"filled_shells": {"Gd 5d": {"electrons_per_atom": 1.6, "centre_eV": null, "lower_mark_eV": null, "upper_mark_eV": -0.9}, "Gd 4f": {"electrons_per_atom": 7.1, "centre_eV": -3.7, "lower_mark_eV": -3.8, "upper_mark_eV": -3.5}, "Cl 3p": {"electrons_per_atom": 5.4, "centre_eV": -1.63, "lower_mark_eV": -3.2, "upper_mark_eV": -0.3}}, "shares_within_0.3_eV_of_the_valence_band_top_percent": {"Cl 3p": 96, "Gd 5d": 2, "Gd 4f": 1, "the rest": 1}, "shares_within_0.3_eV_of_the_conduction_band_bottom_percent": {"Gd 4f": 98, "Cl 3p": 1, "the rest": 1}, "shares_of_the_highest_filled_state_percent": {"Cl 3p": 96, "Gd 5d": 2, "the rest": 1}, "shares_of_the_lowest_empty_state_percent": {"Gd 4f": 98, "the rest": 1}, "other_spins_edge_below_the_valence_band_top_eV": 0.0, "other_spins_edge_above_the_conduction_band_bottom_eV": 1.06, "top_and_bottom_have_opposite_spins": true}, "ground_state": {"method": "r²SCAN", "program": "our DFT code", "energy_above_hull_meV_per_atom": 0, "magnetic_order": "ferromagnetic", "kind_of_order_is_decided_in_this_method": false}, "notes_on_the_results": {"notes": ["Part of Gd 5d lies far down, among the s bands, which pull its lower mark down to −13.7 eV, and can pull its centre too, which comes out at −3.86 eV, so neither is given as a value.", "The remaining notes are on the crystal's structure and ground state.", "The magnetic order is undecided, since the lowest states are too close to rank with confidence.", "The gap depends on the order: in r²SCAN and on the same k-points, another state, with opposed spins and no net moment, has a gap that is 0.06 eV wider."]}, "run_times": {"this_property": ["Our DFT code, r²SCAN single point with density of states (8 atoms, 96 k-points, 1,134-point k-mesh for the density of states, spin-polarised): 21 s on 16 vCPUs (AMD EPYC)."]}}